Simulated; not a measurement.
{"formula": "GdCrON", "space_group": "Pca2_1", "property": "Bader charges", "method": {"name": "r²SCAN, with Bader's analysis of the density", "program": "our DFT code", "known_error": "In our tests on over 100 crystals, our DFT code's and VASP's mean charges of an element differed by 0.01 e in the median, and by about 0.3 e at most, in perchlorates, where our DFT code's match a calculation with all the electrons."}, "notes": ["A Bader charge is not an oxidation state: in a salt it's usually smaller, and in an alloy it also counts how the atoms share the space.", "Our own script averages the atoms' charges, and gives any maximum of the density on a bond between two like atoms of a non-metal or metalloid to those atoms.", "The remaining notes are on the crystal's structure and ground state.", "r²SCAN can choose the wrong magnetic order, or give one to a crystal that really has none."], "caution": "The crystal's structure or ground state is in some doubt; see the notes after the results.", "values": {"mean_charges_e": {"Gd": 1.87, "Cr": 1.15, "O": -1.4, "N": -1.63}, "mean_basin_volumes_Å3": {"Gd": 15.4, "Cr": 12.1, "O": 13.5, "N": 12.7}}, "structure": {"cell": {"a": 6.259, "b": 6.461, "c": 5.313}, "sites": [["Gd", "4a", 0.0853, 0.2013, 0], ["Cr", "4a", 0.128, 0.6387, -0.0014], ["O", "4a", 0.0669, 0.116, 0.5848], ["N", "4a", 0.1249, 0.4961, 0.3279]], "relaxed_in": "r²SCAN", "starting_structure": "a calculated one from the Open Quantum Materials Database"}, "ground_state": {"method": "r²SCAN", "program": "our DFT code", "energy_above_hull_meV_per_atom": 364, "magnetic_order": "antiferromagnetic"}, "notes_on_the_results": {"notes": ["The remaining notes are on the crystal's structure and ground state.", "Without a U, the gap in r²SCAN of a compound with moments on an open d shell can be several times too narrow."]}, "run_times": {"this_property": ["Our DFT code, r²SCAN single point with Bader charges (16 atoms, 180 k-points, spin-polarised): 93 s on 16 vCPUs (Intel Xeon)."]}}